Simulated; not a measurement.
{"formula": "Rh2CoSb", "space_group": "I4/mmm", "property": "relaxed structure and formation energy", "method": {"name": "r²SCAN", "program": "dft", "known_error": "On magnetic metals in our tests, it missed measured formation enthalpies by 0.08 eV per atom and volumes by 2% on average."}, "notes": ["A learned potential took the relaxation's first steps, and DFT finished it. No distortion of lower symmetry was looked for, except any that an order of spins or orbitals brings, so the crystal may be unstable against one.", "The values with spin–orbit coupling rest on a further run, with no atom moved and the spins started along c. All the others leave it out.", "The hull is built from a list of measured and predicted phases of these elements, in the same method. Most of those were relaxed by a learned potential and then loosely by DFT, which in a few left the potential's cell as it was.", "In our tests the cohesive energies of 22 transition metals missed by 0.4 eV per atom on average, and a compound carries its elements' errors in proportion.", "The states at the Fermi level are averaged over about 0.1 eV.", "Our list of phases has no other structure of this formula, so none was compared.", "The relaxed crystal is itself among the listed phases, one from the Materials Project.", "r²SCAN puts the magnetic metals Cr, Fe and Co too low in energy beside many of their compounds, so one that has been made can seem unstable, most of all where that element is among its competing phases. In our tests, the formation energies of CoSb, Co₂P, Zr₂Co, HfCo₂, FeGe, FeSi and Cr₃Si lay about 0.1 to 0.2 eV per atom above measured ones, but those of Pt's alloys with Cr or Fe (CrPt₃, FePt, FePt₃ and Fe₃Pt) lay about as far below.", "r²SCAN can give a metal moments that are too large, or that the real one lacks, and can choose the wrong order."], "values": {"formation_energy_eV_per_atom": -0.243, "energy_above_hull_meV_per_atom": 37, "cohesive_energy_eV_per_atom": 4.78, "band_gap_eV": 0.0, "states_at_fermi_level_per_eV_per_atom": 0.3, "unenhanced_sommerfeld_coefficient_mJ_per_K2_per_mol_of_atoms": 0.7, "density_g_per_cm3": 11.02, "volume_Å3_per_atom": 14.56, "magnetic_order": "ferromagnetic", "kind_of_order_is_decided_in_this_method": true, "net_moment_μB_per_formula_unit": 2.21, "formation_energy_with_spin_orbit_eV_per_atom": -0.236, "band_gap_with_spin_orbit_eV": 0.0, "states_at_fermi_level_with_spin_orbit_per_eV_per_atom": 0.3, "dimensions_of_bonding": 3, "is_polar": false, "nearest_neighbours_Å": {"Rh–Co": 2.7, "Rh–Sb": 2.7}, "neighbours": {"Rh": "4 Co at 2.70 Å, 4 Sb at 2.70 Å and 4 Rh at 2.85 Å [cuboctahedron]", "Co": "8 Rh at 2.70 Å and 4 Sb at 2.85 Å [cuboctahedron]", "Sb": "8 Rh at 2.70 Å and 4 Co at 2.85 Å [cuboctahedron]"}, "lowest_mixture_of_other_formulas": [{"formula": "Rh2Sb", "space_group": "Fm-3m", "share_of_atoms": 0.75, "formation_energy_eV_per_atom": -0.374, "structure_is_by_analogy": true}, {"formula": "Co", "share_of_atoms": 0.25}], "energy_above_that_mixture_meV_per_atom": 37}, "measured": ["Measured: saturation moment per atom 0.65 μB (tetragonal D0_22 Heusler, single crystal, 2 K, magnetometry)."], "structure": {"cell": {"a": 4.026, "c": 7.189}, "sites": [["Rh", "4d", 0, 0.5, 0.25], ["Co", "2a", 0, 0, 0], ["Sb", "2b", 0, 0, 0.5]], "relaxed_in": "r²SCAN", "before_relaxation": {"source": "a calculated one from the Materials Cloud three-dimensional crystals database, as copied in the data set Massive Atomic Diversity", "space_group": "I4/mmm", "cell": {"a": 3.947, "c": 7.276}, "sites": [["Rh", "4d", 0, 0.5, 0.25], ["Co", "2a", 0, 0, 0], ["Sb", "2b", 0, 0, 0.5]]}}, "notes_on_the_results": {"notes": ["The formation energy is relative to fcc Rh, ferromagnetic fcc Co (lower in r²SCAN than its usual form) and rhombohedral Sb.", "The Rh₂Sb in the mixture lies 4 meV per atom below a measured form, which is in space group Pnma (COD 7222905)."]}, "run_times": {"relaxation_and_ground_state": ["r²SCAN single point, 8 runs: from 2 s (4 atoms, 800 k-points, light settings) to 46 s (8 atoms, 400 k-points, spin-polarised, light settings) on 4 vCPUs (AMD EPYC), summing to 2.1 min.", "r²SCAN single point, 4 runs (spin-polarised): from 10 s (8 atoms, 500 k-points, light settings) to 27 s (8 atoms, 810 k-points) on 16 vCPUs, summing to 74 s.", "r²SCAN relaxation (4 atoms, 800 k-points, spin-polarised, 5 steps): 33 s on 4 vCPUs (AMD EPYC).", "r²SCAN relaxation, 2 runs (spin-polarised): 25 s (8 atoms, 320 k-points, 4 steps) and 37 s (4 atoms, 3,888 k-points, 5 steps) on 16 vCPUs (AMD EPYC).", "r²SCAN single point with band energies (4 atoms, 3,888 k-points, bands at 301 k-points, spin-polarised): 46 s on 16 vCPUs (Intel Xeon).", "r²SCAN single point with density of states (4 atoms, 14×14×14 k-mesh, spin-polarised): 50 s on 16 vCPUs (Intel Xeon).", "r²SCAN+SOC single point with density of states (4 atoms, 14×14×14 k-mesh): 55 s on 16 vCPUs (AMD EPYC).", "Together these used 87 vCPU-minutes."]}}